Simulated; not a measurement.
{"formula": "Ba4InBi8", "space_group": "Pmm2", "property": "Bader charges", "method": {"name": "r²SCAN+rVV10, with Bader's analysis of the density", "program": "our DFT code", "known_error": "In our tests on over 100 crystals, our DFT code's and VASP's mean charges of an element differed by 0.01 e in the median, and by about 0.3 e at most, in perchlorates, where our DFT code's match a calculation with all the electrons."}, "notes": ["Sites are numbered by element in the order of the structure's list, and are given only where an element's atoms differ by 0.05 e or more.", "A Bader charge is not an oxidation state: in a salt it's usually smaller, and in an alloy it also counts how the atoms share the space.", "Our own script averages the atoms' charges, and gives any maximum of the density on a bond between two like atoms of a non-metal or metalloid to those atoms.", "Electrons between the atoms, as in an electride, count as an atom's unless the density has a maximum there.", "The values leave out spin–orbit coupling."], "structure": {"cell": {"a": 4.729, "b": 5.142, "c": 19.46}, "sites": [["Ba", "1a", 0, 0, 0], ["Ba", "1b", 0, 0.5, 0.4694], ["Ba", "1c", 0.5, 0, 0.1932], ["Ba", "1d", 0.5, 0.5, 0.6906], ["In", "1a", 0, 0, 0.763], ["Bi", "1a", 0, 0, 0.3374], ["Bi", "1a", 0, 0, 0.6081], ["Bi", "1b", 0, 0.5, 0.1536], ["Bi", "1b", 0, 0.5, 0.8557], ["Bi", "1c", 0.5, 0, 0.4978], ["Bi", "1c", 0.5, 0, 0.8577], ["Bi", "1d", 0.5, 0.5, 0.047], ["Bi", "1d", 0.5, 0.5, 0.3248]], "relaxed_in": "r²SCAN+rVV10", "starting_structure": "a calculated one from the Alexandria database"}, "values": {"mean_charges_e": {"Ba": 1.23, "In": -0.05, "Bi": -0.61}, "charges_of_unlike_sites_e": {"Ba1": 1.23, "Ba2": 1.2, "Ba3": 1.2, "Ba4": 1.3, "Bi1": -0.52, "Bi2": -0.81, "Bi3": -0.6, "Bi4": -0.53, "Bi5": -0.57, "Bi6": -0.48, "Bi7": -0.82, "Bi8": -0.55}, "mean_basin_volumes_Å3": {"Ba": 29.4, "In": 28.2, "Bi": 41.0}}, "ground_state": {"method": "r²SCAN+rVV10", "program": "our DFT code", "energy_above_hull_meV_per_atom": 62, "magnetic_order": "none"}, "run_times": {"this_property": ["Our DFT code, r²SCAN+rVV10 single point with Bader charges (13 atoms, 196 k-points): 48 s on 16 vCPUs (AMD EPYC)."]}}